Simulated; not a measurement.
{"material": "amorphous SiO₂/largely crystalline HfO₂ with an oxide layer of 50% Dy and 50% La, at 3.6×10¹⁴ cations/cm²", "family": "thinner and thicker dipole layers between amorphous silica and largely crystalline hafnia", "design": {"dopant": "La", "codopant": "Dy", "share": 50, "cations": 4}, "added_cations_1e14_per_cm2": {"Dy": 1.81, "La": 1.81}, "method": "Learned potentials made this structure. NEP89 quenched the two films, and PET-MAD relaxed them, and then, with every mass set to 25 u, melted the middle of the stack at 5000 K, held it at 3200 K for 4.5 ps, cooled it to 1400 K in 9 ps and then to 100 K, and relaxed it. r²SCAN in our DFT code at 500 eV (PAW, Γ point, dipole correction) then relaxed it for up to 12 steps, towards 0.12 eV/Å. Atoms tagged 0 stayed where the potentials put them, and those tagged 2 moved as one body. The undoped stacks' and crystalline oxides' values were calculated beforehand in our DFT code, with the same PAW files. A threshold shift is the vacuum step of a blank, which is the same stack with a layer of HfO₂, less this stack's. The learned potential is poor for open 4f shells, so it melted Y in place of Dy, and only the DFT relaxation tells the two apart. There Dy is trivalent, with its 4f electrons held in the core, so their levels are left out of the gap. The blank's layer has as many cations as this one. What HSE06 adds to the blank is taken from a blank with eight. No cell was tested for whether bonds still join the silica to the hafnia.", "check_against_measurements": "At this dose the method failed its check. With La, Al and Y, mean shifts from the blank were 0.165 V off, where predicting no shift gives 0.166, though the three came out in the measured order. From the stack with no layer, which wasn't the check's zero, they were 0.05 V off. The measured values were interpolated or scaled from other doses, and the other elements and quantities are unchecked at this one. Measured with Dy alone, in other stacks: about −0.25 V from a 1 nm cap, of which an unknown share reached the interface (Van Elshocht et al., Journal of Vacuum Science and Technology B 27, 209, 2009). Measured with La alone, in other stacks: −55 mV for each 10¹⁴/cm² (Suarez-Segovia et al., IEEE Electron Device Letters), and −0.35 V from a cap of unknown dose (Sato et al., VLSI Symposium 2008).", "limits": "There is no silicon channel, gate metal or fixed charge, and the layer was put at the interface by hand. The potentials have no explicit long-range electrostatics. PET-MAD's energies favour large dipoles more than r²SCAN's do, so it probably exaggerates differences between layers. The slab's free faces can set its gap. The melt's height is fixed by an assumed volume for each oxide, which the added thickness mostly repeats.", "note": "This is one small glass. Its step scatters from glass to glass by 0.6 to 1.2 V, depending on the layer, so only the mean of many is a prediction. A state's shares are as our DFT code divides it among the atoms, and another division would give other shares.", "caution": "Some of these results are doubtful; see the notes after them.", "zero_of_the_shifts": "The blank only adds HfO₂ to HfO₂, which should shift nothing, yet its vacuum step lies 0.21 ± 0.05 V from that of the stack with no layer, for an unknown cause. So the zero of these shifts is unsure by about that much, and those from the blank were mostly more negative than the measured ones.", "threshold_shift_of_all_cells_V": {"mean": -0.312, "standard_error": 0.072, "cells": 128, "mean_from_the_stack_with_no_layer": -0.099}, "r2SCAN": {"vacuum_step_hafnia_less_silica_eV": -1.654, "slab_gap_eV": 4.156, "highest_filled_state_shares": {"Si": 0.0, "O": 0.89, "Hf": 0.04, "La": 0.06, "Dy": 0.01}, "lowest_empty_state_shares": {"Si": 0.01, "O": 0.4, "Hf": 0.59, "La": 0.0, "Dy": 0.0}, "threshold_shift_V": 0.422, "largest_force_left_eV_per_angstrom": 0.084, "dopants": {"Dy": {"effective_coordination_number": 4.16, "oxygen_bond_angstrom": 2.159, "share_of_its_oxygens_on_Si": 0.75, "share_of_its_oxygens_on_Hf": 0.38}, "La": {"effective_coordination_number": 4.01, "oxygen_bond_angstrom": 2.336, "share_of_its_oxygens_on_Si": 0.36, "share_of_its_oxygens_on_Hf": 0.73}}, "Si_O_Si_bridges": 40, "oxygens_on_one_Si": 17, "O_O_bonds": 0}, "structure_from_the_learned_potentials": {"cell_angstrom": [10.5, 10.5, 28.0], "elements": "Si Si O O Si O Si O Si Si O O O O O O Si O O Si O O Si O O O O O Si O O O O Si O O Si Si O O Si O Si Si O O Si Si O O O O O O Si O O O O O O O Si O O Si O Si Si O O Si O O O Hf Hf O Hf Hf O Hf Hf O O O O O O Hf O O O O O O O O O Hf Hf O O O Hf Hf O O O Hf O O O O Hf O Hf O O Hf Hf O Hf Hf Hf Hf O O O O O Hf O Hf O O O O O Hf O O O Hf La O O La O Dy Dy O O O", "tags": "1010111100011110001000011011000000011001111000111010100111000110000100011122122211121221221112212221211211121222212111221211212111222211212111221111111111", "positions_angstrom": [[1.928, 9.927, 13.339], [3.743, 7.962, 6.168], [0.44, 3.628, 12.462], [6.683, 7.696, 8.063], [10.38, 4.786, 11.308], [8.324, 7.362, 10.207], [7.721, 6.335, 11.295], [2.697, 5.578, 9.191], [7.82, 4.75, 7.221], [2.595, 2.684, 7.497], [5.491, 1.182, 6.334], [0.209, 3.976, 9.911], [2.325, 9.251, 14.916], [3.079, 4.147, 17.118], [5.49, 10.113, 10.677], [7.615, 5.301, 8.739], [2.109, 6.927, 8.477], [10.08, 1.79, 8.333], [6.207, 6.328, 10.56], [6.416, 6.373, 8.947], [4.412, 10.348, 8.296], [3.906, 3.559, 7.816], [4.159, 0.345, 6.76], [3.39, 10.288, 12.862], [5.014, 4.291, 14.836], [9.396, 4.462, 7.057], [4.174, 5.346, 12.636], [6.629, 0.149, 13.64], [6.806, 7.455, 6.451], [1.114, 6.364, 7.345], [6.284, 1.548, 8.83], [2.072, 2.208, 8.933], [2.573, 7.153, 5.316], [4.028, 4.717, 8.937], [5.128, 5.672, 8.284], [0.288, 1.556, 10.847], [8.788, 8.727, 9.478], [6.64, 1.864, 7.265], [7.368, 5.939, 6.195], [1.329, 8.695, 12.386], [10.052, 7.631, 18.874], [0.57, 4.136, 17.297], [0.019, 1.901, 12.417], [9.496, 8.738, 6.523], [3.752, 9.564, 5.868], [1.523, 3.654, 6.824], [0.704, 7.966, 11.057], [0.541, 2.404, 9.496], [4.534, 4.029, 10.305], [0.493, 5.216, 5.128], [8.774, 5.08, 11.427], [6.892, 3.44, 6.988], [0.962, 0.799, 13.234], [9.544, 8.254, 8.084], [1.056, 6.641, 5.753], [7.566, 9.803, 9.212], [10.008, 9.009, 10.571], [2.907, 8.139, 17.44], [3.296, 7.754, 7.732], [2.926, 1.389, 6.606], [8.011, 1.134, 6.868], [8.476, 2.473, 18.764], [4.874, 4.074, 11.875], [10.473, 7.84, 5.57], [5.292, 7.533, 5.835], [9.605, 1.288, 6.839], [10.063, 10.273, 6.458], [5.921, 10.491, 9.224], [0.107, 3.94, 6.12], [7.954, 8.522, 5.981], [10.096, 2.412, 5.731], [6.287, 4.068, 15.774], [0.251, 0.813, 17.142], [8.37, 5.076, 17.682], [1.809, 4.105, 21.055], [8.528, 0.604, 22.437], [3.62, 7.73, 15.568], [4.527, 7.61, 20.862], [3.282, 0.606, 22.447], [5.943, 2.356, 21.336], [2.456, 6.18, 15.524], [7.298, 6.713, 17.211], [6.877, 1.936, 17.553], [9.779, 4.108, 20.851], [7.697, 7.936, 15.815], [9.778, 0.607, 20.855], [4.578, 2.36, 22.813], [0.423, 7.527, 17.395], [4.528, 0.61, 20.859], [0.695, 5.856, 21.337], [4.566, 2.684, 12.632], [3.102, 5.875, 18.938], [5.378, 0.777, 17.085], [9.777, 7.608, 20.852], [1.808, 7.608, 21.057], [2.203, 2.154, 15.529], [9.826, 2.359, 22.811], [7.386, 9.357, 22.861], [7.385, 5.852, 22.866], [4.425, 7.498, 18.748], [5.943, 9.356, 21.339], [5.743, 2.267, 19.234], [4.902, 7.66, 14.024], [2.135, 2.357, 22.872], [5.906, 5.949, 13.684], [4.304, 0.614, 18.711], [5.736, 5.942, 19.16], [2.136, 9.357, 22.871], [0.469, 2.336, 19.218], [3.28, 7.607, 22.449], [7.057, 0.606, 21.045], [4.528, 4.114, 20.861], [1.808, 0.607, 21.059], [0.223, 6.033, 19.223], [0.695, 2.356, 21.34], [8.066, 0.285, 17.561], [4.367, 4.14, 18.7], [5.217, 7.181, 16.873], [9.827, 9.353, 22.811], [8.532, 7.603, 22.438], [9.651, 4.127, 18.73], [7.384, 2.354, 22.86], [9.623, 0.741, 18.747], [1.747, 5.799, 17.431], [0.694, 9.356, 21.34], [1.159, 9.442, 16.774], [7.058, 4.106, 21.046], [7.351, 6.985, 12.729], [8.49, 7.67, 18.52], [0.136, 9.249, 19.119], [7.054, 7.604, 21.053], [3.28, 4.106, 22.448], [9.826, 5.854, 22.808], [8.531, 4.104, 22.436], [3.267, 2.433, 18.936], [0.479, 6.329, 11.442], [4.577, 5.857, 22.823], [5.252, 9.31, 19.184], [2.134, 5.857, 22.868], [1.842, 2.286, 17.442], [10.363, 9.374, 15.367], [5.899, 3.902, 17.323], [4.579, 9.359, 22.817], [5.94, 5.854, 21.344], [2.798, 3.74, 14.264], [7.074, 5.43, 15.377], [1.604, 7.854, 9.7], [8.284, 9.929, 15.281], [9.006, 1.836, 12.92], [6.874, 2.191, 13.212], [5.256, 9.431, 12.617], [2.597, 0.276, 17.74], [6.453, 4.35, 12.36], [7.103, 2.672, 15.496]]}, "structure_after_r2SCAN": {"cell_angstrom": [10.5, 10.5, 28.0], "elements": "Si Si O O Si O Si O Si Si O O O O O O Si O O Si O O Si O O O O O Si O O O O Si O O Si Si O O Si O Si Si O O Si Si O O O O O O Si O O O O O O O Si O O Si O Si Si O O Si O O O Hf Hf O Hf Hf O Hf Hf O O O O O O Hf O O O O O O O O O Hf Hf O O O Hf Hf O O O Hf O O O O Hf O Hf O O Hf Hf O Hf Hf Hf Hf O O O O O Hf O Hf O O O O O Hf O O O Hf La O O La O Dy Dy O O O", "tags": "1010111100011110001000011011000000011001111000111010100111000110000100011122122211121221221112212221211211121222212111221211212111222211212111221111111111", "positions_angstrom": [[1.555, 10.085, 13.229], [3.743, 7.962, 6.168], [0.208, 3.706, 12.435], [6.683, 7.696, 8.063], [10.211, 4.841, 11.244], [8.272, 7.386, 10.203], [7.612, 6.429, 11.322], [2.697, 5.584, 9.191], [7.82, 4.75, 7.221], [2.595, 2.684, 7.497], [5.491, 1.182, 6.334], [0.136, 4.022, 9.876], [1.958, 9.519, 14.798], [2.328, 4.38, 16.913], [5.456, 10.203, 10.706], [7.615, 5.301, 8.739], [2.109, 6.927, 8.477], [10.08, 1.79, 8.333], [6.141, 6.371, 10.54], [6.416, 6.373, 8.947], [4.412, 10.348, 8.296], [3.906, 3.559, 7.816], [4.159, 0.345, 6.76], [2.922, 10.646, 12.664], [4.396, 4.909, 14.796], [9.396, 4.462, 7.057], [3.85, 5.624, 12.397], [6.207, 0.486, 13.681], [6.806, 7.455, 6.451], [1.114, 6.364, 7.345], [6.284, 1.548, 8.83], [2.072, 2.208, 8.933], [2.573, 7.153, 5.316], [4.028, 4.717, 8.937], [5.128, 5.672, 8.284], [0.171, 1.641, 10.836], [8.726, 8.74, 9.443], [6.64, 1.864, 7.265], [7.368, 5.939, 6.195], [1.161, 8.724, 12.35], [9.317, 7.923, 18.722], [-0.208, 4.416, 17.153], [-0.28, 2.008, 12.357], [9.496, 8.738, 6.523], [3.752, 9.564, 5.868], [1.523, 3.654, 6.824], [0.599, 7.995, 10.998], [0.522, 2.445, 9.482], [4.49, 4.006, 10.304], [0.493, 5.216, 5.128], [8.607, 5.12, 11.433], [6.892, 3.44, 6.988], [0.473, 0.831, 13.218], [9.544, 8.254, 8.084], [1.056, 6.641, 5.753], [7.497, 9.8, 9.186], [9.936, 9.067, 10.514], [2.244, 8.356, 17.21], [3.296, 7.754, 7.732], [2.926, 1.389, 6.606], [8.011, 1.134, 6.868], [7.694, 2.746, 18.515], [4.567, 4.264, 11.886], [10.473, 7.84, 5.57], [5.292, 7.533, 5.835], [9.605, 1.288, 6.839], [10.063, 10.273, 6.458], [5.894, 10.504, 9.232], [0.107, 3.94, 6.12], [7.954, 8.522, 5.981], [10.096, 2.412, 5.731], [5.656, 4.463, 15.678], [-0.571, 0.927, 16.908], [7.599, 5.482, 17.638], [0.948, 4.371, 20.897], [7.668, 0.87, 22.279], [3.071, 7.888, 15.372], [3.666, 7.876, 20.703], [2.421, 0.872, 22.288], [5.082, 2.622, 21.178], [1.78, 6.422, 15.326], [6.667, 7.152, 16.927], [6.068, 2.187, 17.35], [8.919, 4.374, 20.693], [7.053, 8.322, 15.491], [8.918, 0.873, 20.696], [3.717, 2.625, 22.655], [-0.266, 7.812, 17.268], [3.667, 0.876, 20.701], [-0.165, 6.122, 21.178], [4.194, 2.948, 12.738], [2.304, 6.135, 18.721], [4.53, 1.09, 16.903], [8.916, 7.873, 20.694], [0.947, 7.874, 20.898], [1.346, 2.464, 15.35], [8.965, 2.625, 22.653], [6.525, 9.623, 22.702], [6.525, 6.118, 22.708], [3.673, 7.744, 18.599], [5.082, 9.622, 21.18], [4.939, 2.524, 19.06], [4.394, 7.943, 13.846], [1.275, 2.622, 22.714], [5.528, 6.304, 13.522], [3.506, 0.901, 18.552], [4.869, 6.158, 19.062], [1.276, 9.623, 22.713], [-0.342, 2.556, 19.024], [2.42, 7.872, 22.29], [6.197, 0.872, 20.887], [3.667, 4.38, 20.703], [0.947, 0.872, 20.9], [-0.58, 6.322, 19.076], [-0.166, 2.622, 21.182], [7.271, 0.553, 17.362], [3.593, 4.403, 18.53], [4.606, 7.482, 16.752], [8.966, 9.618, 22.653], [7.671, 7.868, 22.28], [8.844, 4.414, 18.567], [6.524, 2.62, 22.702], [8.831, 0.984, 18.553], [0.995, 6.061, 17.203], [-0.166, 9.621, 21.182], [0.589, 9.647, 16.578], [6.197, 4.372, 20.888], [7.191, 7.104, 12.719], [7.782, 8.103, 18.286], [-0.594, 9.51, 19.023], [6.194, 7.87, 20.895], [2.42, 4.372, 22.289], [8.966, 6.119, 22.65], [7.67, 4.369, 22.278], [2.447, 2.714, 18.766], [0.324, 6.37, 11.382], [3.717, 6.123, 22.665], [4.437, 9.584, 19.03], [1.274, 6.123, 22.709], [1.034, 2.566, 17.268], [9.958, 9.411, 15.07], [5.172, 4.193, 17.186], [3.719, 9.625, 22.659], [5.08, 6.12, 21.186], [2.302, 3.988, 14.192], [6.581, 5.737, 15.279], [1.559, 7.856, 9.685], [7.973, 10.282, 15.112], [8.679, 2.016, 12.79], [6.588, 2.481, 13.157], [4.809, 9.816, 12.638], [1.819, 0.57, 17.565], [6.119, 4.566, 12.445], [6.41, 3.034, 15.366]]}, "notes_on_the_results": {"known_limit": "Where our DFT code holds a lanthanide's 4f shell in the core, it uses pslibrary's PAW files with an added f projector. That projector was set by agreement with VASP, so a repeat in VASP isn't wholly independent. "}, "run_times": ["melt and quench of 2 cells with the learned potential PET-MAD, 64 runs (154 atoms): 1,974 to 5,751 s each on 4 vCPUs (AMD EPYC, Intel Xeon).", "r²SCAN relaxation in our DFT code, 128 runs (154 atoms): 101 to 719 s each on 16 vCPUs (AMD EPYC, Intel Xeon).", "HSE06 single point in our DFT code, 4 runs (154 atoms): 476 to 935 s each on 16 vCPUs (AMD EPYC, Intel Xeon)."]}